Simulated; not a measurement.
{"formula": "NiPS3", "space_group": "C2/m", "property": "the paramagnet's gap, local moments and mass enhancement, from its d electrons' repulsion", "method": {"name": "DFT+DMFT, starting from the crystal as relaxed in r²SCAN+rVV10", "program": "w2dynamics 1.1.5; Quantum ESPRESSO 7.5; TRIQS 4.0.2", "settings": {"double_counting": "following", "kelvin": 600, "anion_u": true}, "run_in": "r²SCAN+DMFT at 600 K", "by_quantity": ["band gap: r²SCAN+DMFT at 600 K, paramagnetic"], "in_general": "Dynamical mean-field theory solves open d shells' density–density repulsion by quantum Monte Carlo, without magnetic order, spin–orbit coupling or correlations between atoms. It starts from DFT, with a fixed U lowering anions' p levels. U is from linear response (±0.5 eV), and J 70% of the atom's. Gaps are mostly within 1 eV of measurement (Fe₂O₃'s is nearly doubled), γ within about threefold. Some Mott insulators stay metallic. Its bands are r²SCAN's, or PBEsol's if that loop fails, lets a d count run away or loses a high spin. In our tests, whose pseudopotentials kept their model core charges, its gaps on r²SCAN's and PBEsol's bands differed by up to about 0.8 eV, either way. On r²SCAN's bands with those pseudopotentials, over a third of the high-spin oxides of Mn, Fe and Co didn't settle, and so got no values. On PBEsol's, the fluoride MnF₂'s gap is 2 to 4 eV too narrow. Quantum ESPRESSO gives the bands and U. TRIQS gives the orbitals and lattice sums, and w2dynamics the Monte Carlo, which TRIQS repeats. Our own scripts run the loop, fit the self-energy, and derive gaps, masses and γ.", "caveats": ["A broad band may give none, though it holds many states. The gap is found from a self-energy that is continued from imaginary frequencies, so gaps that differ by under about 0.4 eV may differ only by noise.", "Hund's coupling, the double counting and the use of a U on anions were chosen here to suit measured gaps, masses and heat capacities, perhaps including this crystal's."]}, "structure": {"cell": {"a": 5.806, "b": 10.053, "c": 6.628, "beta": 106.88}, "sites": [["Ni", "4g", 0, 0.1666, 0], ["P", "4i", 0.4424, 0, 0.8295], ["S", "4i", 0.2384, 0, 0.241], ["S", "8j", 0.2516, 0.3287, 0.2403]], "relaxed_in": "r²SCAN+rVV10", "starting_structure": "a calculated one from the Materials Project"}, "values": {"paramagnet's_state_by_DMFT_(insulator_semimetal_bad_metal_damped_metal_or_Fermi_liquid)": "insulator", "paramagnet's_gap_by_DMFT_in_eV": 2.8, "magnetic_ions'_share_of_the_states_at_the_poorer_edge_of_the_gap_by_DMFT_taken_as_0_if_there_is_no_gap_or_a_wide_band_sets_it_in_%": 35, "mass_enhancement_by_DMFT": null, "electronic_heat_capacity_coefficient_γ_by_DMFT_per_formula_unit_in_mJ/(mol_K²)": null, "paramagnet's_largest_lasting_local_moment_along_one_axis_by_DMFT_in_μB": 1.8, "largest_instantaneous_local_moment_along_one_axis_by_DMFT_in_μB": 1.85}, "notes_on_the_results": {"notes": ["DFT+DMFT of the paramagnet at 600 K, by w2dynamics and TRIQS on Quantum ESPRESSO's r²SCAN bands without spin (with a GGA's pseudopotentials, remade without their model core charges). The p levels are lowered by a fixed U, from linear response in other compounds: 3 eV on S. The d shells have U from linear response in PBEsol and J at 70% of the free atom's: 8.6 and 0.93 eV for Ni.", "The paramagnet is an insulator, with a gap of 2.8 eV, where the bands have none. In their nearest 0.5 eV, the main bodies of states are 35% Ni d on the filled side and 66% Ni d on the empty one.", "Ni's d shell holds 8.15 electrons with its share of the bonds (8.71 in the bands), and that number fluctuates by ±0.45. Electrons in each orbital, lowest level first (x lies along a, and z at right angles to a and b): t₂g 1.98; t₂g 1.98; t₂g (dz²) 1.99; eg 1.10; eg 1.10.", "Ni's moment is 1.85 μB at any instant, as a root mean square along one axis, and 1.78 μB of that lasts rather than being screened. Its d states peak at about −9.8, −2.8 and +1.7 eV from the middle of the gap. Peaks that lie over 1 eV away are rough, and may merge. A broad band may give none, though it holds many states. The gap is found from a self-energy that is continued from imaginary frequencies, so gaps that differ by under about 0.4 eV may differ only by noise."]}, "run_times": {"this_calculation": ["Quantum ESPRESSO, DFPT@PBEsol linear-response Hubbard U with its ground state (10 atoms, 1 perturbed atom, coarse k- and q-meshes): 3.9 min on 16 vCPUs (AMD EPYC)."]}}